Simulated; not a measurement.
{"formula": "CaS", "space_group": "Fm-3m", "property": "Seebeck coefficient against doping and temperature", "of": {"carriers": "holes"}, "method": {"name": "Boltzmann equation at a constant relaxation time, on r²SCAN's bands with spin–orbit coupling", "program": "The DFT code and BoltzTraP2 26.3.1"}, "notes": ["BoltzTraP2 interpolated the bands from 108 k-points that symmetry leaves distinct, and misses further points near the edges by about 1 meV.", "Each mass is that of one parabolic band with as many holes and the same conductivity or Seebeck coefficient.", "While one sign of carrier conducts, the coefficient depends on how the relaxation time changes with energy, and not on its length. The second set of values has scattering in proportion to the density of states, which in doped crystals missed measurements by more, nearly always falling short, and sometimes had the wrong sign.", "Doping only moves the Fermi level in the static crystal's bands, which is crude at 10²¹ per cm³. Phonon drag and polarons are left out, and whether the crystal can be so doped or so heated isn't calculated.", "The remaining notes are on the crystal's structure and ground state.", "The gap in r²SCAN is typically 20 to 30% too narrow, by our tests."], "caution": "Some of these results are doubtful; see the notes after them.", "structure": {"cell": {"a": 5.696}, "sites": [["Ca", "4a", 0, 0, 0], ["S", "4b", 0.5, 0.5, 0.5]], "relaxed_in": "r²SCAN", "starting_structure": "a measured one from the Crystallography Open Database"}, "values": {"net_doping_per_cm3": [1e+18, 1e+19, 1e+20, 1e+21], "seebeck_coefficient_microvolt_per_K": {"300 K": [526, 330, 159, 57], "600 K": [643, 445, 256, 106], "900 K": [709, 511, 317, 147]}, "seebeck_coefficient_with_scattering_by_density_of_states_microvolt_per_K": {"300 K": [457, 263, 96, 29], "600 K": [563, 366, 182, 58], "900 K": [628, 431, 239, 85]}, "conductivity_over_relaxation_time_1e18_per_ohm_m_s": {"300 K": [0.032, 0.31, 2.9, 26], "600 K": [0.028, 0.28, 2.8, 26], "900 K": [0.027, 0.27, 2.6, 24]}, "fermi_level_below_the_valence_band_top_eV": {"300 K": [-0.09, -0.03, 0.05, 0.22], "600 K": [-0.25, -0.13, 0.0, 0.2], "900 K": [-0.43, -0.25, -0.06, 0.18]}, "conductivity_mass_in_electron_masses": {"300 K": [0.89, 0.9, 0.96, 1.1], "600 K": [0.99, 0.99, 1.0, 1.1], "900 K": [1.1, 1.1, 1.1, 1.2]}, "seebeck_mass_in_electron_masses": {"300 K": [1.3, 1.3, 1.4, 1.9], "600 K": [1.6, 1.6, 1.7, 1.9], "900 K": [1.8, 1.8, 1.8, 2.0]}, "highest_power_factor_over_relaxation_time_1e10_W_per_m_K2_s": {"300 K": 9.3, "600 K": 29, "900 K": 53}, "doping_at_that_power_factor_per_cm3": {"300 K": 5e+20, "600 K": 8e+20, "900 K": 1e+21}, "seebeck_coefficient_at_that_power_factor_microvolt_per_K": {"300 K": 84, "600 K": 118, "900 K": 147}, "with_a_coefficient_of_at_least_100_microvolt_per_K": {"highest_power_factor_over_relaxation_time_1e10_W_per_m_K2_s": {"300 K": 9.0}, "doping_at_that_power_factor_per_cm3": {"300 K": 3e+20}, "seebeck_coefficient_at_that_power_factor_microvolt_per_K": {"300 K": 102}}, "gap_of_these_bands_eV": 2.77}, "ground_state": {"method": "r²SCAN", "program": "dft", "energy_above_hull_meV_per_atom": 0, "magnetic_order": "none"}, "notes_on_the_results": {"notes": ["The bands have a gap of 2.77 eV, against a gap of 2.80 eV without spin–orbit coupling.", "Within 0.3 eV of their top, the valence bands have maxima at Γ (one valley, shared by 2 bands) and at Γ (one valley, 0.09 eV lower).", "The highest power factor is sought among the dopings of 10¹⁷ to 10²¹ per cm³ that give the coefficient the carriers' own sign, and leave the Fermi level within 0.5 eV of the gap. At 900 K it is still rising at one of those limits. At 300 K its coefficient is under 100 μV/K in size, so the carriers' own conduction of heat would leave a poor thermoelectric."], "on_the_method": {"known_error": "In our only tests with gaps over 1 eV in r²SCAN, on three oxides and TiCoSb, whose gaps reach 2.2 eV, it fell short of all 14 measured coefficients, typically by a third."}}, "run_times": {"this_property": ["r²SCAN+SOC single point with band energies, 3 runs (2 atoms, 6×6×6 k-mesh): from 4 s (bands at 35 k-points) to 7 s (bands at 71 k-points) on 4 vCPUs (AMD EPYC), summing to 16 s.", "BoltzTraP2, band interpolation and Boltzmann transport (2 atoms, 4 bands, 108 irreducible k-points): 7 s on 4 vCPUs (AMD EPYC).", "BoltzTraP2, band interpolation and search for valleys (2 atoms, 4 bands, 108 irreducible k-points): 5 s on 4 vCPUs (AMD EPYC).", "Together these used 1.9 vCPU-minutes."]}}